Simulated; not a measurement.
{"formula": "Na2SrMg(PO4)2", "space_group": "P2_1/c", "property": "Bader charges", "method": {"name": "r²SCAN, with Bader's analysis of the density", "program": "our DFT code", "known_error": "In our tests on over 100 crystals, our DFT code's and VASP's mean charges of an element differed by 0.01 e in the median, and by about 0.3 e at most, in perchlorates, where our DFT code's match a calculation with all the electrons."}, "notes": ["A Bader charge is not an oxidation state: in a salt it's usually smaller, and in an alloy it also counts how the atoms share the space.", "Our own script averages the atoms' charges, and gives any maximum of the density on a bond between two like atoms of a non-metal or metalloid to those atoms.", "The remaining notes are on the crystal's structure and ground state.", "The gap in r²SCAN is typically 20 to 30% too narrow, by our tests."], "structure": {"cell": {"a": 13.449, "b": 5.253, "c": 9.163, "beta": 90}, "sites": [["Na", "4e", 0.0884, 0.0115, 0.6546], ["Na", "4e", 0.4117, 0.514, 0.8231], ["Sr", "4e", 0.2503, 0.0413, 0.9684], ["Mg", "2a", 0, 0, 0], ["Mg", "2b", 0.5, 0, 0], ["P", "4e", 0.133, 0.522, 0.8223], ["P", "4e", 0.3673, 0.5101, 0.1557], ["O", "4e", 0.0805, 0.2008, 0.4023], ["O", "4e", 0.0879, 0.7268, 0.3791], ["O", "4e", 0.111, 0.503, 0.6572], ["O", "4e", 0.244, 0.5163, 0.8541], ["O", "4e", 0.2569, 0.0379, 0.6795], ["O", "4e", 0.3877, 0.7276, 0.5855], ["O", "4e", 0.4119, 0.1985, 0.5565], ["O", "4e", 0.4216, 0.5026, 0.305]], "relaxed_in": "r²SCAN", "starting_structure": "a calculated one from the Materials Project"}, "values": {"mean_charges_e": {"Na": 0.89, "Sr": 1.68, "Mg": 1.79, "P": 3.87, "O": -1.63}, "mean_basin_volumes_Å3": {"Na": 8.0, "Sr": 16.3, "Mg": 4.6, "P": 2.7, "O": 14.9}}, "ground_state": {"method": "r²SCAN", "program": "our DFT code", "energy_above_hull_meV_per_atom": 0, "magnetic_order": "none"}, "run_times": {"this_property": ["Our DFT code, r²SCAN single point with Bader charges (56 atoms, 60 k-points): 47 s on 16 vCPUs (Intel Xeon)."]}}